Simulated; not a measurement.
{"formula": "Ba2ZnGa2", "space_group": "Immm", "property": "magnetic moments under pressure", "method": {"name": "r²SCAN, from cells of slightly less and more volume with the shape and atoms relaxed, at 0 K", "program": "dft", "known_error": "In our tests of r²SCAN on three strongly magnetic metals, the net moment's fall with pressure was within 12% of the measured one in two of them, but three times too small in YFe₂, and in 29 crystals whose d ln m/d ln V was 1 or more, another meta-GGA found no magnetic order in half, and typically differed by a factor of two in the rest."}, "caution": "The crystal's structure or ground state is in some doubt; see the notes after the results.", "structure": {"cell": {"a": 4.287, "b": 6.988, "c": 10.212}, "sites": [["Ba", "4i", 0, 0, 0.3234], ["Zn", "2b", 0, 0.5, 0.5], ["Ga", "4g", 0, 0.191, 0]], "relaxed_in": "r²SCAN", "starting_structure": "a calculated one from the Alexandria database"}, "values": {"log_moment_slope_with_log_volume": -0.06, "hydrostatic_bulk_modulus_GPa": 31.4}, "ground_state": {"method": "r²SCAN", "program": "dft", "energy_above_hull_meV_per_atom": 34, "magnetic_order": "ferromagnetic", "kind_of_order_is_decided_in_this_method": false}, "notes_on_the_results": {"notes": ["With 2% less and more volume (steps of 0.02 in ln V), and the shape and atoms relaxed, in the same magnetic order, the pressure changes by +0.65 and −0.60 GPa, which is a bulk modulus of 31.4 GPa. Each 1% of volume changes a by 0.25%, b by 0.38% and c by 0.37%.", "The integral of the spin density's size, which is 0.15 μB per atom, changes by −0.04% when squeezed and by −0.29% when stretched, so d ln m/d ln V is −0.06. The net moment changes by +0.002 and −0.003 μB per formula unit.", "The remaining notes are on the crystal's structure and ground state.", "The magnetic order is undecided, since the lowest states are too close to rank with confidence. DFT often gives a metal weak moments that the real one lacks, so this one's may not be real."]}, "run_times": {"this_property": ["r²SCAN relaxation in a fixed cell, 6 runs (5 atoms, 576 k-points, spin-polarised): from 11 s to 31 s (both of those: 2 steps) on 16 vCPUs, summing to 2.0 min."]}}